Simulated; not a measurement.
{"formula": "Ti3MoIn2", "space_group": "Cmmm", "property": "plasma frequency and Fermi velocity", "method": {"name": "r²SCAN", "program": "The DFT code and BoltzTraP2 26.3.1", "known_error": "In our tests on 28 metals, its plasma frequencies missed the measured ones by 13% in the median and were mostly too high, most of all in the magnets Fe and FeSn, at 1.7 and 2.6 times the measured."}, "notes": ["BoltzTraP2 interpolated the bands from 171 irreducible k-points. The sums over the Fermi surface are at 300 K, without spin–orbit coupling. The plasma frequency is Drude's, unscreened. All electrons are taken to have one mean free path λ, which isn't calculated. Correlations that make electrons heavier are left out."], "structure": {"cell": {"a": 4.662, "b": 13.908, "c": 6.584}, "sites": [["Ti", "4k", 0, 0, 0.2401], ["Ti", "8n", 0, 0.3246, 0.223], ["Mo", "4i", 0, 0.1634, 0], ["In", "2b", 0.5, 0, 0], ["In", "2c", 0.5, 0, 0.5], ["In", "4j", 0, 0.1646, 0.5]], "relaxed_in": "r²SCAN", "starting_structure": "a calculated one from the Alexandria database"}, "values": {"plasma_frequency_eV": 1.64, "rms_fermi_velocity_1e5_m_per_s": 2.34, "resistivity_times_mean_free_path_1e-16_ohm_m2": 44.8, "lowest_plasma_frequency_eV": 1.45, "highest_plasma_frequency_eV": 1.83, "resistivity_times_mean_free_path_along_best_axis_1e-16_ohm_m2": 36.8, "resistivity_times_mean_free_path_along_worst_axis_1e-16_ohm_m2": 54.1}, "ground_state": {"method": "r²SCAN", "program": "dft", "energy_above_hull_meV_per_atom": 20, "magnetic_order": "none"}, "notes_on_the_results": {"notes": ["The plasma frequency is 1.83 eV along a, 1.63 along c and 1.45 along b, with a root mean square of 1.64. On their own k-mesh, these sums have 0.33 states per eV and atom at the Fermi level.", "The resistivity times λ is 36.8 × 10⁻¹⁶ Ω m² along a, 46.8 along c and 54.1 along b, with a harmonic mean of 44.8."]}, "run_times": {"this_property": ["r²SCAN single point with band energies, 3 runs (12 atoms, 192 k-points): from 11 s (bands at 72 k-points) to 33 s (bands at 320 k-points) on 16 vCPUs (AMD EPYC), summing to 56 s.", "BoltzTraP2, band interpolation and Boltzmann transport, 2 runs (12 atoms): 3 s (6 bands, 72 irreducible k-points) and 3 s (7 bands, 171 irreducible k-points) on 4 vCPUs (AMD EPYC).", "Together these used 15 vCPU-minutes."]}}